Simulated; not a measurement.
{"formula": "Li4CaB10O16(OH)4", "space_group": "Pnc2", "property": "spin–orbit splittings at the band edges", "method": {"name": "r²SCAN with spin–orbit coupling", "program": "dft", "known_error": "In our tests on 11 semiconductors with no atom heavier than tellurium, r²SCAN's split-off energies were typically 5% under the measured ones (in Carrier and Wei, arXiv:cond-mat/0403409), while its gaps are usually too narrow, and its spin splittings have had only one test against measurement (Sakano et al., arXiv:1205.3005)."}, "notes": ["The bands, and so the gap, were made self-consistent with spin–orbit coupling, with no atom moved.", "The remaining notes are on the crystal's structure and ground state.", "The gap in r²SCAN is typically 20 to 30% too narrow, by our tests."], "structure": {"cell": {"a": 8.284, "b": 8.793, "c": 9.335}, "sites": [["Li", "4c", 0.1767, 0.057, 0], ["Li", "4c", 0.3246, 0.5464, 0.1907], ["Ca", "2a", 0, 0, 0.372], ["H", "4c", 0.3194, 0.1211, 0.3649], ["H", "4c", 0.3147, 0.6475, 0.7686], ["B", "2a", 0, 0, 0.7206], ["B", "2b", 0.5, 0, 0.9676], ["B", "4c", 0.0714, 0.7484, 0.608], ["B", "4c", 0.1821, 0.225, 0.752], ["B", "4c", 0.3165, 0.7231, 0.4516], ["B", "4c", 0.4304, 0.2399, 0.0945], ["O", "4c", 0.0665, 0.1811, 0.1611], ["O", "4c", 0.0976, 0.5976, 0.1191], ["O", "4c", 0.1016, 0.0932, 0.8077], ["O", "4c", 0.1779, 0.6606, 0.5354], ["O", "4c", 0.2193, 0.1753, 0.3747], ["O", "4c", 0.2441, 0.6685, 0.8481], ["O", "4c", 0.3257, 0.1752, 0.6744], ["O", "4c", 0.3944, 0.0925, 0.0641], ["O", "4c", 0.399, 0.5996, 0.3815], ["O", "4c", 0.4277, 0.6935, 0.051]], "relaxed_in": "r²SCAN", "starting_structure": "a calculated one from the Materials Project"}, "values": {"r²SCAN_gap_without_the_coupling_eV": 5.62, "r²SCAN_gap_with_the_coupling_eV": 5.62, "valence_top_at": "Γ", "conduction_bottom_at": "Γ", "valence_spin_splitting_meV": 0, "valence_spin_splitting_coefficient_α_eV_Å": "under 0.05", "conduction_spin_splitting_meV": 0, "conduction_spin_splitting_coefficient_α_eV_Å": "under 0.05"}, "ground_state": {"method": "r²SCAN", "program": "dft", "energy_above_hull_meV_per_atom": 2, "magnetic_order": "none"}, "notes_on_the_results": {"notes": ["Without the coupling, neither edge is a threefold level that lies clear of the other bands, so no split-off energy is given.", "Spins at the valence edge: the band's two branches lie within 1 meV of each other. Near Γ they have no splitting that is linear in k, or one with a coefficient under 0.05 eV Å.", "Spins at the conduction edge: the band's two branches lie within 1 meV of each other. Near Γ they have no splitting that is linear in k, or one with a coefficient under 0.05 eV Å."]}, "run_times": {"this_property": ["r²SCAN+SOC single point with band energies (78 atoms, 3×3×3 k-mesh, with a search for the band edges over many further k-points): 7.9 min on 16 vCPUs (AMD EPYC)."]}}